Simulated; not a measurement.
{"material": "amorphous Zr₀.₆Tm₀.₄O₁.₅₄N₀.₁₇ on Si", "family": "amorphous insulators on silicon, germanium and other cubic channels", "design": {"channel": "Si", "host": "Zr", "guest": "Tm", "share": 0.4, "nitrogen": 0.1}, "what": "one cell of amorphous Zr₀.₆Tm₀.₄O₁.₅₄N₀.₁₇", "formula": "Tm14Zr21N6O54", "method": "Quenched from the melt with the learned potential PET-MAD, which also gave the vibrations, and relaxed with its cell in r²SCAN (our DFT code). The gap with vibrations is from one snapshot, so its difference from the gap at rest is noisy. A gap is at Γ. It passes over one filled level for every 20 anions, and up to as many empty ones that are spread over fewer than ten atoms. The optical permittivity is from r²SCAN in VASP.", "check_against_measurements": {"summary": "This method failed its check, against internal photoemission from one group on 12 channels and photoemission from seven groups on silicon. Between channels, a change in the insulator's conduction edge over the channel's valence edge was 0.68 eV off (root mean square), where 0.5 was allowed and predicting no change gives 0.70. A change of insulator was 0.69 eV off for electrons, against 0.64, and 0.87 for holes, against 0.92. Without silica, both were about twice as far off as predicting no change. Against internal photoemission, the conduction edges of insulators other than silica lay 0.5 eV too low on silicon, on average, and 0.5 eV too high on germanium. Barriers for holes were 0.7 eV too high on average, and Al₂O₃'s and HfO₂'s on silicon 0.9 to 2.3 eV too high. Nine of the alloy channels weren't compared, SiGe among them. The channel's gap, which the barrier for electrons subtracts, is unchecked, as are the density, the permittivity and the bonds.", "properties": {}}, "known_limit": "Where our DFT code holds a lanthanide's 4f shell in the core, it uses pslibrary's PAW files with an added f projector. That projector was set by agreement with VASP, so a repeat in VASP isn't wholly independent.", "caveats": ["The learned potential treated Tm as Lu. DFT has Tm with its 4f shell in the core, so the edges leave out any 4f levels.", "By our own rule, a cell is partly crystallised if its cations' strongest Bragg peak is over half a perfect crystal's. Glassy ones have 0.15 to 0.4 of it, and some lie between.", "The hybrid's gaps of these glasses can miss those of real films by about 2 eV either way. Silica's is 9.9 eV against a measured 8.9 (Afanas'ev and Stesmans, 2000)."], "quench_ps": 13.8, "partly_crystallised": false, "density_g_cm3": 6.736, "optical_permittivity_zz": 4.451, "gap_ev": {"r2scan": 3.634, "hse06": 4.517, "dielectric_dependent_pbe0": 5.059, "dielectric_dependent_pbe0_with_vibrations": 5.053}, "cations": {"Tm": {"anions_around": 6.643, "median_bond_angstrom": 2.252}, "Zr": {"anions_around": 6.048, "median_bond_angstrom": 2.113}}, "largest_force_left_ev_angstrom": 0.062, "structure_from_learned_potential": {"lattice_angstrom": [[10.877, 0.0, 0.0], [0.0, 10.877, 0.0], [0.0, 0.0, 10.877]], "sites_fractional": [["Tm", 0.3697, 0.2618, 0.9533], ["O", 0.5113, 0.1687, 0.036], ["Zr", 0.9112, 0.2433, 0.3418], ["Tm", 0.8779, 0.9642, 0.1862], ["O", 0.0503, 0.4282, 0.8939], ["Tm", 0.2025, 0.7211, 0.6738], ["Tm", 0.1249, 0.4712, 0.4382], ["O", 0.0571, 0.947, 0.5065], ["O", 0.3099, 0.5031, 0.3308], ["O", 0.0256, 0.7101, 0.5774], ["O", 0.2712, 0.5552, 0.5676], ["O", 0.3565, 0.1419, 0.7967], ["O", 0.5842, 0.7105, 0.8772], ["Zr", 0.9406, 0.5947, 0.9412], ["O", 0.4935, 0.4817, 0.488], ["Zr", 0.4296, 0.8127, 0.8926], ["O", 0.9375, 0.728, 0.0635], ["Tm", 0.684, 0.432, 0.4404], ["O", 0.9441, 0.245, 0.0421], ["N", 0.7066, 0.4929, 0.6429], ["O", 0.0768, 0.6305, 0.3287], ["Zr", 0.7191, 0.816, 0.4274], ["O", 0.0817, 0.8823, 0.7585], ["Zr", 0.3774, 0.9276, 0.4204], ["Zr", 0.4008, 0.644, 0.4464], ["Zr", 0.9408, 0.8768, 0.6321], ["O", 0.1446, 0.5463, 0.0781], ["Zr", 0.6414, 0.1245, 0.3485], ["N", 0.0302, 0.3748, 0.2828], ["N", 0.278, 0.0488, 0.3288], ["O", 0.0239, 0.0941, 0.2881], ["Zr", 0.8175, 0.1415, 0.6077], ["O", 0.2499, 0.9671, 0.9638], ["O", 0.8023, 0.978, 0.5143], ["Tm", 0.5296, 0.5324, 0.9484], ["O", 0.2895, 0.0391, 0.5821], ["N", 0.3832, 0.601, 0.7871], ["N", 0.7448, 0.2362, 0.4571], ["O", 0.5001, 0.3683, 0.8215], ["Zr", 0.087, 0.8047, 0.371], ["O", 0.8415, 0.6354, 0.7974], ["O", 0.4388, 0.271, 0.5834], ["Tm", 0.3875, 0.33, 0.3977], ["O", 0.6727, 0.9334, 0.2839], ["O", 0.6493, 0.1697, 0.6927], ["Tm", 0.64, 0.6766, 0.6947], ["O", 0.5131, 0.6063, 0.1232], ["O", 0.2124, 0.2398, 0.0794], ["Zr", 0.0776, 0.3705, 0.1053], ["O", 0.5326, 0.2552, 0.3012], ["O", 0.8815, 0.2667, 0.75], ["O", 0.2099, 0.2891, 0.471], ["Tm", 0.1787, 0.0568, 0.1494], ["O", 0.1003, 0.6646, 0.8556], ["O", 0.5516, 0.7467, 0.5252], ["O", 0.2986, 0.7197, 0.9976], ["O", 0.9827, 0.1967, 0.5194], ["Zr", 0.1545, 0.1105, 0.4598], ["O", 0.2615, 0.7876, 0.4894], ["Zr", 0.2348, 0.5367, 0.901], ["O", 0.0141, 0.9975, 0.0367], ["O", 0.0339, 0.4521, 0.6223], ["O", 0.1355, 0.857, 0.2014], ["O", 0.7863, 0.1492, 0.2196], ["Zr", 0.8864, 0.5692, 0.6172], ["Zr", 0.3988, 0.4408, 0.6767], ["O", 0.9008, 0.8171, 0.3353], ["Tm", 0.3216, 0.6106, 0.166], ["Zr", 0.0627, 0.3202, 0.7479], ["O", 0.9019, 0.4765, 0.0836], ["Tm", 0.8898, 0.5856, 0.2555], ["O", 0.7016, 0.4395, 0.9606], ["Tm", 0.6941, 0.3415, 0.786], ["Tm", 0.5721, 0.7758, 0.1832], ["O", 0.2504, 0.3795, 0.7786], ["O", 0.8669, 0.0096, 0.7495], ["Zr", 0.9056, 0.0972, 0.9152], ["N", 0.4123, 0.7686, 0.3014], ["O", 0.5153, 0.8981, 0.0408], ["O", 0.5366, 0.9702, 0.8034], ["O", 0.8665, 0.5206, 0.4413], ["O", 0.7668, 0.3953, 0.257], ["O", 0.528, 0.0274, 0.4817], ["Zr", 0.778, 0.3255, 0.0849], ["O", 0.7943, 0.7505, 0.5931], ["O", 0.3571, 0.4535, 0.0185], ["O", 0.0844, 0.1439, 0.8128], ["Zr", 0.22, 0.0121, 0.7865], ["Zr", 0.6102, 0.0404, 0.9591], ["Tm", 0.1147, 0.8155, 0.0047], ["O", 0.7809, 0.9771, 0.0123], ["O", 0.7381, 0.1945, 0.9369], ["O", 0.7048, 0.6756, 0.3073], ["O", 0.3265, 0.8563, 0.7451], ["Zr", 0.4767, 0.1055, 0.6578]]}, "structure_after_r2scan": {"lattice_angstrom": [[10.943, 0.011, 0.314], [0.011, 10.877, -0.098], [0.314, -0.098, 10.84]], "sites_fractional": [["Tm", 0.363, 0.2643, 0.9427], ["O", 0.5002, 0.1699, 0.0192], ["Zr", 0.9164, 0.2417, 0.3395], ["Tm", 0.8789, 0.936, 0.1727], ["O", 0.0499, 0.4312, 0.8931], ["Tm", 0.2002, 0.7225, 0.6714], ["Tm", 0.133, 0.4694, 0.4372], ["O", 0.054, 0.9495, 0.5057], ["O", 0.3194, 0.4978, 0.3263], ["O", 0.0226, 0.712, 0.5796], ["O", 0.2739, 0.5562, 0.5648], ["O", 0.354, 0.1423, 0.7877], ["O", 0.5731, 0.7153, 0.8854], ["Zr", 0.9435, 0.6, 0.951], ["O", 0.496, 0.4781, 0.4798], ["Zr", 0.4209, 0.8281, 0.8973], ["O", 0.9313, 0.7459, 0.0676], ["Tm", 0.6892, 0.4296, 0.454], ["O", 0.9398, 0.252, 0.0464], ["N", 0.6996, 0.4957, 0.6548], ["O", 0.1036, 0.6322, 0.325], ["Zr", 0.7245, 0.8043, 0.4271], ["O", 0.0798, 0.8855, 0.7576], ["Zr", 0.3776, 0.9273, 0.4209], ["Zr", 0.402, 0.6401, 0.4383], ["Zr", 0.9355, 0.8781, 0.6342], ["O", 0.1245, 0.5574, 0.0746], ["Zr", 0.6546, 0.1122, 0.355], ["N", 0.0291, 0.3852, 0.2808], ["N", 0.2853, 0.0456, 0.3253], ["O", 0.0441, 0.105, 0.2924], ["Zr", 0.8226, 0.1426, 0.6102], ["O", 0.256, 0.9654, 0.9552], ["O", 0.8027, 0.975, 0.5193], ["Tm", 0.5175, 0.5367, 0.9514], ["O", 0.2799, 0.0389, 0.5806], ["N", 0.3853, 0.5983, 0.7805], ["N", 0.7484, 0.2316, 0.4641], ["O", 0.4957, 0.3699, 0.8175], ["Zr", 0.0938, 0.8075, 0.3711], ["O", 0.8471, 0.6256, 0.8103], ["O", 0.451, 0.2661, 0.5724], ["Tm", 0.3995, 0.3223, 0.3876], ["O", 0.6802, 0.9196, 0.287], ["O", 0.6516, 0.1701, 0.7045], ["Tm", 0.6188, 0.6787, 0.6947], ["O", 0.4938, 0.6051, 0.1286], ["O", 0.206, 0.2395, 0.0751], ["Zr", 0.075, 0.3723, 0.0994], ["O", 0.5466, 0.232, 0.2924], ["O", 0.881, 0.2716, 0.7521], ["O", 0.2184, 0.2901, 0.4671], ["Tm", 0.1871, 0.0565, 0.149], ["O", 0.1021, 0.6686, 0.854], ["O", 0.5534, 0.7354, 0.5168], ["O", 0.2941, 0.72, 0.9964], ["O", 0.9856, 0.2044, 0.5192], ["Zr", 0.1552, 0.1138, 0.456], ["O", 0.2592, 0.7879, 0.488], ["Zr", 0.2331, 0.5402, 0.8945], ["O", 0.0167, 0.0032, 0.0357], ["O", 0.0321, 0.4574, 0.622], ["O", 0.1296, 0.8591, 0.1957], ["O", 0.8039, 0.1303, 0.23], ["Zr", 0.8829, 0.5738, 0.627], ["Zr", 0.4031, 0.4397, 0.67], ["O", 0.9084, 0.8006, 0.3415], ["Tm", 0.2968, 0.6168, 0.1706], ["Zr", 0.0614, 0.3237, 0.7431], ["O", 0.8903, 0.4826, 0.086], ["Tm", 0.9031, 0.586, 0.2631], ["O", 0.6825, 0.4356, 0.9772], ["Tm", 0.6928, 0.3429, 0.7986], ["Tm", 0.5741, 0.7696, 0.1765], ["O", 0.2498, 0.3808, 0.7703], ["O", 0.8678, 0.0156, 0.7534], ["Zr", 0.9077, 0.1001, 0.9207], ["N", 0.4096, 0.771, 0.3005], ["O", 0.5134, 0.9049, 0.0457], ["O", 0.5359, 0.9692, 0.8042], ["O", 0.8624, 0.5315, 0.4486], ["O", 0.775, 0.3836, 0.2694], ["O", 0.5303, 0.0174, 0.4866], ["Zr", 0.7709, 0.3298, 0.0928], ["O", 0.7862, 0.7516, 0.6049], ["O", 0.3379, 0.4576, 0.0171], ["O", 0.0844, 0.1486, 0.8087], ["Zr", 0.2184, 0.0138, 0.7733], ["Zr", 0.6109, 0.0412, 0.9561], ["Tm", 0.1158, 0.8218, 0.9955], ["O", 0.7811, 0.9753, 0.0105], ["O", 0.7396, 0.1952, 0.9482], ["O", 0.71, 0.671, 0.2967], ["O", 0.3276, 0.8546, 0.7414], ["Zr", 0.4871, 0.1081, 0.6566]]}, "run_times": ["r²SCAN and HSE06 on the channel's crystal in our DFT code (8 atoms): 26 s on 16 vCPUs (Intel Xeon).", "melt, quench and vibrations of the glass with PET-MAD, 6 runs (95 atoms): 1,301 to 2,140 s each on 4 vCPUs (AMD EPYC, Intel Xeon).", "r²SCAN relaxation of the glass in our DFT code, 6 runs (95 atoms): 173 to 397 s each on 16 vCPUs (AMD EPYC, Intel Xeon).", "levels of the glass in our DFT code, once with HSE06 and twice with dielectric-dependent PBE0, 6 runs (95 atoms): 188 to 353 s each on 16 vCPUs (AMD EPYC, Intel Xeon).", "melt and quench of the insulator on the channel with PET-MAD, 10 runs (212 atoms): 607 to 1,398 s each on 16 vCPUs (AMD EPYC, Intel Xeon).", "r²SCAN relaxation of the stack in our DFT code, 10 runs (212 atoms): 144 to 315 s each on 16 vCPUs (AMD EPYC, Intel Xeon)."]}